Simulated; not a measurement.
{"formula": "SrGa2Te4", "space_group": "I4/m", "property": "Bader charges", "method": {"name": "r²SCAN+rVV10, with Bader's analysis of the density", "program": "our DFT code", "known_error": "In our tests on over 100 crystals, our DFT code's and VASP's mean charges of an element differed by 0.01 e in the median, and by about 0.3 e at most, in perchlorates, where our DFT code's match a calculation with all the electrons."}, "notes": ["A Bader charge is not an oxidation state: in a salt it's usually smaller, and in an alloy it also counts how the atoms share the space.", "Our own script averages the atoms' charges, and gives any maximum of the density on a bond between two like atoms of a non-metal or metalloid to those atoms.", "The values leave out spin–orbit coupling.", "The remaining notes are on the crystal's structure and ground state.", "Without spin–orbit coupling, a narrow gap in r²SCAN+rVV10 of a compound of Sb, Te, Hg or Tl can be too wide as well as too narrow.", "With spin–orbit coupling a gap in r²SCAN+rVV10 is usually too narrow, so it needn't be nearer the real one than the gap without."], "caution": "The crystal's structure or ground state is in some doubt; see the notes after the results.", "values": {"mean_charges_e": {"Sr": 1.56, "Ga": 0.7, "Te": -0.74}, "mean_basin_volumes_Å3": {"Sr": 24.1, "Ga": 16.7, "Te": 44.4}}, "structure": {"cell": {"a": 8.435, "c": 6.609}, "sites": [["Sr", "2a", 0, 0, 0], ["Ga", "4d", 0, 0.5, 0.25], ["Te", "8h", 0.1901, 0.3475, 0]], "relaxed_in": "r²SCAN+rVV10", "starting_structure": "a calculated one from the Alexandria database"}, "ground_state": {"method": "r²SCAN+rVV10", "program": "our DFT code", "energy_above_hull_meV_per_atom": 83, "magnetic_order": "none"}, "notes_on_the_results": {"notes": ["The remaining notes are on the crystal's structure and ground state.", "The crystal lies 83 meV per atom above another structure of this formula, a measured one (COD 1536651) in space group Cccm."]}, "run_times": {"this_property": ["Our DFT code, r²SCAN+rVV10 single point with Bader charges (7 atoms, 192 k-points): 21 s on 4 vCPUs (Intel Xeon)."]}}